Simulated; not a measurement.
{"formula": "Y7Sc", "space_group": "Fm-3m", "property": "a calculation that gave no result", "of": {"calculation": "the spins' linear response", "settings": {"transition": "Néel", "functional": "r2SCAN"}}, "method": {"name": "the spins' linear response, for the crystal as relaxed in r²SCAN", "program": "dft"}, "caution": "The crystal's structure or ground state is in some doubt; see the notes after the results.", "structure": {"cell": {"a": 10.166}, "sites": [["Y", "4a", 0, 0, 0], ["Y", "24d", 0, 0.25, 0.25], ["Sc", "4b", 0.5, 0.5, 0.5]], "relaxed_in": "r²SCAN", "starting_structure": "a calculated one from the Alexandria database"}, "ground_state": {"method": "r²SCAN", "program": "dft", "energy_above_hull_meV_per_atom": 76, "magnetic_order": "antiferromagnetic"}, "notes_on_the_results": {"notes": ["The calculation in r²SCAN gave no ordering temperature. The response couldn't be completed, as happens where a moment dies on the finer mesh or the state is unstable, so there are no values.", "The remaining notes are on the crystal's structure and ground state.", "Only some starts reach its moments, and DFT often gives such a metal moments that the real one lacks, so this one's may not be real.", "In its magnetic order, a distortion strains the crystal by up to 0.2%, which is averaged out in the structure that is given."]}, "run_times": {"this_calculation": ["r²SCAN single point (16 atoms, 32 k-points, spin-polarised, light settings): 39 s on 4 vCPUs (AMD EPYC).", "r²SCAN single point with exchange couplings, stopped by an error (16 atoms, 196 k-points, spin-polarised): 16 min on 16 vCPUs (AMD EPYC).", "Together these used 4.2 vCPU-hours."]}}